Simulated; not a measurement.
{"formula": "ZnWO4", "space_group": "P2/c", "property": "an insulator's gap by GW with its levels iterated, and r²SCAN's screening held", "method": {"name": "evGW₀, starting from the crystal as relaxed in r²SCAN", "program": "VASP 6.6.1; our DFT code", "as_run": ["evGW₀, by VASP on top of our DFT code's G₀W₀, on the structure that r²SCAN relaxed in our DFT code, without spin–orbit coupling or phonons. The levels in G are iterated, while the orbitals and the screening stay r²SCAN's."], "by_quantity": ["band gap, least direct gap: evGW₀"], "in_general": "The quasiparticle levels are put back into the Green's function until they reproduce themselves, while the orbitals and the screening stay r²SCAN's. That suits s and p semiconductors, and fails where r²SCAN's bands are poor. Spin–orbit coupling and phonons are left out. On nine simple solids it missed measured gaps, with phonons' effect removed, by 0.1 eV on average and 0.4 at worst. Our DFT code calculates the first step and VASP the further cycles. Our own scripts extrapolate the first step in plane waves and k-points, add the cycles' change, and interpolate onto denser bands."}, "notes": ["evGW₀, by VASP on top of our DFT code's G₀W₀, on the structure that r²SCAN relaxed in our DFT code, without spin–orbit coupling or phonons. The levels in G are iterated, while the orbitals and the screening stay r²SCAN's."], "values": {"band_gap_by_evGW₀_in_eV": 4.88, "least_direct_gap_by_evGW₀_in_eV": 4.88}, "structure": {"cell": {"a": 4.675, "b": 5.725, "c": 4.912, "beta": 90.57}, "sites": [["Zn", "2e", 0, 0.1797, 0.25], ["W", "2f", 0.5, 0.683, 0.25], ["O", "4g", 0.2438, 0.124, 0.5969], ["O", "4g", 0.2832, 0.394, 0.0635]], "relaxed_in": "r²SCAN", "starting_structure": "a measured one from the Crystallography Open Database"}, "notes_on_the_results": {"notes": ["Band gap by evGW₀: 4.88 eV, direct, at the zone-boundary point k = (0, 0.5, 0). Other k-points, in another valley or along a flat band, lie so near an edge in energy that whether the gap is direct is too close to tell. Here k is in the reciprocal axes of the conventional cell.", "Between the two edge states r²SCAN gives a gap of 3.34 eV, one step of GW from it gives 4.58 and evGW₀ gives 4.88.", "One step keeps only the share Z of the correction, 0.76 at the top and 0.80 at the bottom, and iterating the levels restores part of the rest.", "Convergence: the first step is our DFT code's, extrapolated in its k-mesh and basis, with a remainder that is fitted to higher cutoffs in small cells. What the cycles add to it is VASP's, on 16 k-points with the screening cut off at 100 eV. The numerical error is about ±0.10 eV, its largest part from the first step's extrapolations."], "on_the_method": {"caveats": ["The numerical error is about ±0.10 eV, its largest part from the first step's extrapolations."], "uncertainty_of_the_calculation": {"band gap": "0.1 eV"}}}, "run_times": {"this_calculation": ["Our DFT code, G₀W₀@r²SCAN quasiparticle energies with their ground state, 5 runs (12 atoms): from 20 s (4 k-points, 349 bands, 100 eV screening cutoff) to 13 min (32 k-points, 349 bands, 100 eV screening cutoff) on 4 vCPUs (Intel Xeon), summing to 29 min.", "Our DFT code, G₀W₀@r²SCAN quasiparticle energies with their ground state (12 atoms, 48 k-points, 349 bands, 100 eV screening cutoff): 14 min on 16 vCPUs (Intel Xeon).", "Our DFT code, r²SCAN single point with band energies (12 atoms, 72 k-points, bands at 20 k-points): 5 s on 4 vCPUs (AMD EPYC)."]}}